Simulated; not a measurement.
{"formula": "US2O9", "space_group": "P-1", "property": "orbital make-up of the electronic states", "method": {"name": "r²SCAN, with Löwdin's projections of the states", "program": "our DFT code", "known_error": "In our tests on 61 crystals, our DFT code and VASP agreed within 0.05 eV on a centre and 1 point on a share nine times in ten, but another choice of orbitals often changes a share by 10 to 60% of itself, and typically moves a centre by 0.1 eV, or by 0.3 for an early metal's d and 0.7 for a metal's p."}, "notes": ["Our DFT code projects the states on free atoms' orbitals, made orthogonal by Löwdin's method, and our own script averages over energy, so counts and shares are approximate.", "A shell's centre is the mean energy of the middle 80% of its filled states, over all its element's atoms, and its marks are the means around their 10% and 90% points. Its count includes its share of the bonds, so a formally empty shell has one too.", "Energies are from the valence-band top, and states are counted down to −12 eV. A shell may have gaps between its marks, so its centre is a mean and needn't be a level. Weight in a distant band can pull a mark far out, and the centre too.", "In reality the 5f states of U are much changed by spin–orbit coupling and by correlation, which are left out, so their figures are only a rough guide.", "The shares of the highest filled and the lowest empty state are means over any states that are degenerate with them. Those within 0.3 eV can differ, since a flatter band nearby can outweigh that state.", "The rest of the states lies in shells that aren't named, such as most elements' outer s, or in no orbital, as between the atoms. Most metals' empty p shells aren't projected on, so their neighbours' counts and shares take in part of that weight.", "The d shell of U is wide enough to take in part of the neighbours' states, so its weight in the filled states can be too high.", "The remaining notes are on the crystal's structure and ground state.", "Where empty 5f levels set the gap, that in r²SCAN can be far narrower than a hybrid functional's, and we haven't tested it against measurement.", "With spin–orbit coupling a gap in r²SCAN is usually too narrow, so it needn't be nearer the real one than the gap without."], "caution": "Some of these results are doubtful; see the notes after them.", "values": {"filled_shells": {"U 6d": {"electrons_per_atom": 1.6, "centre_eV": -3.54, "lower_mark_eV": -7.4, "upper_mark_eV": -1.8}, "U 5f": {"electrons_per_atom": 2.7, "centre_eV": -1.39, "lower_mark_eV": -4.0, "upper_mark_eV": -0.3}, "S 3p": {"electrons_per_atom": 1.3, "centre_eV": -6.45, "lower_mark_eV": -10.6, "upper_mark_eV": -3.2}, "O 2p": {"electrons_per_atom": 4.7, "centre_eV": -2.78, "lower_mark_eV": -7.0, "upper_mark_eV": -0.6}}, "shares_within_0.3_eV_of_the_valence_band_top_percent": {"O 2p": 79, "U 5f": 16, "the rest": 5}, "shares_within_0.3_eV_of_the_conduction_band_bottom_percent": {"U 5f": 95, "O 2p": 3, "the rest": 1}, "shares_of_the_highest_filled_state_percent": {"O 2p": 80, "U 5f": 15, "the rest": 4}, "shares_of_the_lowest_empty_state_percent": {"U 5f": 95, "O 2p": 2, "S 3p": 1, "U 6d": 1, "the rest": 2}}, "structure": {"cell": {"a": 6.549, "b": 6.877, "c": 8.052, "alpha": 87.43, "beta": 78.79, "gamma": 75.14}, "sites": [["U", "2i", 0.2051, 0.1984, 0.2524], ["S", "2i", 0.0179, 0.7491, 0.1499], ["S", "2i", 0.3928, 0.259, 0.6448], ["O", "2i", 0.0208, 0.2873, 0.0157], ["O", "2i", 0.0312, 0.7942, 0.5998], ["O", "2i", 0.0992, 0.5651, 0.2374], ["O", "2i", 0.1429, 0.8951, 0.1457], ["O", "2i", 0.2083, 0.1381, 0.7381], ["O", "2i", 0.3323, 0.3173, 0.4812], ["O", "2i", 0.3826, 0.4198, 0.7528], ["O", "2i", 0.4157, 0.908, 0.3739], ["O", "2i", 0.4416, 0.1927, 0.1057]], "relaxed_in": "r²SCAN", "starting_structure": "a calculated one from the Materials Project"}, "ground_state": {"method": "r²SCAN", "program": "our DFT code", "energy_above_hull_meV_per_atom": 0, "magnetic_order": "none"}, "notes_on_the_results": {"notes": ["What a shell has below the lowest energy that is counted, as in the 2s bands of N, O and F, is left out, so its count can be short. That limit may run through a band here, so the marks and centres of S 3p may depend on it."]}, "run_times": {"this_property": ["Our DFT code, r²SCAN single point with density of states (24 atoms, 4×4×4 k-mesh, 567-point k-mesh for the density of states): 72 s on 16 vCPUs (AMD EPYC)."]}}